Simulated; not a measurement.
{"formula": "ZrTi2In4", "space_group": "I4/mmm", "property": "electric field gradients and quadrupole couplings", "method": {"name": "r²SCAN", "program": "dft", "known_error": "In our tests on 74 crystals, none a known magnet or with a U, 83 quadrupole couplings lay typically 10% from the measured ones, but small ones can be far off, and in four salts with nearly degenerate d orbitals Fe's Mössbauer splittings were mostly 1.6 to 3 times too large."}, "notes": ["The gradients are for atoms at rest. Vzz is the tensor's principal value of largest size. A coupling is the size of eQVzz/h, for the isotope's tabulated quadrupole moment Q (Stone, IAEA, INDC(NDS)-0833, 2021).", "Spin–orbit coupling is left out, which can move the gradients at and beside In. In our tests it moved some heavy elements' by next to nothing, and Bi's in Bi₂Se₃ by over half.", "The gradients are those of the magnetic state, whose order, uneven filling of the orbitals or slight distortion can give a site a gradient or an asymmetry that the structure's symmetry forbids. Where it makes a site's atoms differ, the largest is given. An NQR line leaves out the hyperfine field of that order, which would split it."], "caution": "Some of these results are doubtful; see the notes after them.", "structure": {"cell": {"a": 7.105, "c": 5.779}, "sites": [["Zr", "2a", 0, 0, 0], ["Ti", "4d", 0, 0.5, 0.25], ["In", "8h", 0.2979, 0.2979, 0]], "relaxed_in": "r²SCAN", "starting_structure": "a calculated one from the Alexandria database"}, "values": {"sites": {"Zr": {"Vzz_1e21_V_per_m2": 7.48, "asymmetry": 0.0, "isotope": "91Zr", "quadrupole_coupling_size_MHz": 31.8, "highest_NQR_line_MHz": 9.55}, "Ti": {"Vzz_1e21_V_per_m2": -3.02, "asymmetry": 0.0, "isotope": "49Ti", "quadrupole_coupling_size_MHz": 18.0, "highest_NQR_line_MHz": 3.86}, "In": {"Vzz_1e21_V_per_m2": -10.5, "asymmetry": 0.38, "Vzz_axis": "at right angles to c", "isotope": "115In", "quadrupole_coupling_size_MHz": 195, "highest_NQR_line_MHz": 32.1}}}, "ground_state": {"method": "r²SCAN", "program": "dft", "energy_above_hull_meV_per_atom": 70, "magnetic_order": "ferromagnetic", "kind_of_order_is_decided_in_this_method": false}, "notes_on_the_results": {"notes": ["By Löwdin's projections, In's p orbital along the axis of Vzz holds 0.89 electrons, and the two across it 0.77 each on average. These counts move charge from anions to cations, so they compare only between sites with like neighbours, and to about 0.03 electron. In our tests an imbalance of under 0.2 electron followed the gradient poorly.", "At Zr and Ti, a coarser mesh of k-points may change the gradient by up to a quarter, or by 0.04 × 10²¹ V/m² where it is small.", "The remaining notes are on the crystal's structure and ground state.", "The magnetic order is undecided, since the lowest states are too close to rank with confidence. DFT often gives a metal weak moments that the real one lacks, so this one's may not be real."]}, "run_times": {"this_property": ["r²SCAN single point with electric field gradients, 4 runs (7 atoms, spin-polarised): from 35 s (11×11×11 k-mesh) to 5.8 min (14×14×14 k-mesh) on 16 vCPUs (AMD EPYC), summing to 8.8 min.", "r²SCAN single point (7 atoms, 768 k-points, spin-polarised): 1.7 min on 4 vCPUs (AMD EPYC).", "Together these used 2.5 vCPU-hours."]}}